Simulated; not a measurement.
{"material": "amorphous SiO₂/largely crystalline HfO₂ with an oxide layer of 50% Li and 50% P", "family": "dipole layers between amorphous silica and largely crystalline hafnia", "design": {"dopant": "Li", "codopant": "P", "share": 50}, "added_cations_1e14_per_cm2": {"Li": 3.63, "P": 3.63}, "method": "Learned potentials made this structure. NEP89 quenched the two films, and PET-MAD relaxed them, and then, with every mass set to 25 u, melted the middle of the stack at 5000 K, held it at 3200 K for 4.5 ps, cooled it to 1400 K in 9 ps and then to 100 K, and relaxed it. r²SCAN at 500 eV (PAW, Γ point, dipole correction) then relaxed it for up to 12 steps, towards 0.12 eV/Å. Atoms tagged 0 stayed where the potentials put them, and those tagged 2 moved as one body. The undoped stacks' and crystalline oxides' values were calculated beforehand in the DFT code, with the same PAW files. A threshold shift is the vacuum step of a blank, which is the same stack with a layer of HfO₂, less this stack's. In trials with P alone, no chain of bonds joined the silica to the hafnia in 3 of 16 cells. The shift of such a cell is that of two separate faces with the oxide between them, and not of a bonded gate stack.", "check_against_measurements": "This method missed its check: for six elements, differences between mean shifts were 0.32 V off, where 0.25 was allowed and predicting no change gives 0.44. That supports a large change's direction, and not its size. The other quantities are unchecked. No measured shift was compared for Li. No measured shift was compared for P.", "limits": "There is no silicon channel, gate metal or fixed charge, and the layer was put at the interface by hand. The potentials have no explicit long-range electrostatics. PET-MAD's energies favour large dipoles more than r²SCAN's do, so it probably exaggerates differences between layers. The slab's free faces can set its gap. The melt's height is fixed by an assumed volume for each oxide, which the added thickness mostly repeats.", "note": "This is one small glass. Its step scatters from glass to glass by 0.6 to 1.2 V, depending on the layer, so only the mean of many is a prediction. A state's shares are as the DFT code divides it among the atoms, and another division would give other shares.", "zero_of_the_shifts": "The blank only adds HfO₂ to HfO₂, which should shift nothing, yet its vacuum step lies 0.26 ± 0.05 V from that of the stack with no layer, for an unknown cause. So the zero of these shifts is unsure by about that much, and those from the blank were mostly more negative than the measured ones.", "threshold_shift_of_all_cells_V": {"mean": -0.717, "standard_error": 0.1, "cells": 127, "mean_from_the_stack_with_no_layer": -0.445}, "r2SCAN": {"vacuum_step_hafnia_less_silica_eV": 0.443, "slab_gap_eV": 3.853, "highest_filled_state_shares": {"O": 0.96, "Si": 0.0, "Hf": 0.04, "P": 0.0, "Li": 0.0}, "lowest_empty_state_shares": {"O": 0.72, "Si": 0.26, "Hf": 0.0, "P": 0.01, "Li": 0.01}, "threshold_shift_V": -1.672, "largest_force_left_eV_per_angstrom": 0.054, "dopants": {"Li": {"effective_coordination_number": 3.17, "oxygen_bond_angstrom": 1.938, "share_of_its_oxygens_on_Si": 0.0, "share_of_its_oxygens_on_Hf": 0.67}, "P": {"effective_coordination_number": 3.89, "oxygen_bond_angstrom": 1.534, "share_of_its_oxygens_on_Si": 0.25, "share_of_its_oxygens_on_Hf": 0.5}}, "Si_O_Si_bridges": 46, "oxygens_on_one_Si": 4, "O_O_bonds": 0}, "structure_from_the_learned_potentials": {"cell_angstrom": [10.5, 10.5, 29.0], "elements": "O Si O O Si Si O O O O O Si O Si O Si O O Si O O O O Si Si O Si O Si O Si O O O Si Si O O Si O O O Si O Si O Si Si Si O O O Si Si O O O Si O O O O O O O Si O O O O O O O O O Hf Hf O O O O O O O O Hf O O O O O O O Hf O O O O O O Hf Hf O O O O Hf O Hf Hf O O O Hf Hf O O O O Hf O O O Hf O Hf O O O Hf Hf Hf O Hf O Hf O Hf Hf Hf Hf O O Hf O O P Li O O P O Li O O P P Li Li O O O O O", "tags": "10000011001001100010110110111100101010111001000100110000111000100000101021221112222212211222121221111221111112211112122111212222222222111122111111111111111111111111", "positions_angstrom": [[8.453, 9.375, 9.66], [5.124, 1.172, 6.252], [5.323, 3.706, 8.59], [8.865, 1.651, 5.955], [7.66, 2.62, 6.474], [10.136, 1.412, 6.925], [7.908, 1.303, 12.397], [3.84, 0.746, 10.331], [8.237, 4.099, 6.222], [4.528, 6.225, 8.596], [9.714, 9.545, 14.679], [8.641, 9.618, 8.082], [7.549, 8.554, 5.23], [3.833, 1.436, 11.829], [3.365, 2.952, 11.858], [0.167, 6.698, 8.616], [8.772, 8.165, 7.38], [3.753, 8.69, 9.057], [3.02, 10.077, 9.492], [9.89, 0.076, 7.804], [9.813, 4.128, 10.234], [5.276, 1.324, 12.527], [0.75, 8.021, 7.82], [9.428, 7.144, 11.519], [2.566, 9.586, 12.371], [2.434, 0.303, 8.116], [7.256, 8.687, 10.52], [7.872, 7.489, 11.399], [2.344, 3.73, 10.903], [3.27, 4.594, 9.966], [5.025, 7.752, 8.641], [9.002, 6.321, 5.412], [6.373, 1.856, 10.29], [10.246, 2.674, 7.954], [9.43, 1.595, 12.003], [6.013, 2.256, 8.787], [10.346, 0.391, 12.644], [3.163, 4.462, 7.193], [10.395, 2.757, 9.559], [1.356, 4.618, 11.819], [6.513, 9.89, 11.246], [3.552, 1.296, 5.872], [1.809, 5.321, 6.89], [2.786, 0.64, 12.77], [9.44, 5.14, 6.44], [1.423, 5.681, 8.444], [2.34, 0.419, 6.506], [10.252, 4.403, 11.795], [8.935, 7.883, 5.772], [7.305, 10.165, 7.358], [2.114, 9.5, 10.799], [9.878, 3.036, 12.604], [4.047, 4.688, 8.585], [1.264, 8.144, 6.271], [5.156, 1.198, 7.89], [0.493, 4.634, 6.17], [6.203, 7.88, 9.668], [6.546, 0.946, 11.619], [9.656, 1.56, 10.396], [9.471, 5.82, 7.918], [0.996, 1.225, 6.1], [10.416, 8.448, 5.367], [9.576, 5.758, 12.324], [2.024, 6.709, 6.024], [6.22, 2.295, 5.762], [6.49, 9.203, 6.309], [7.465, 2.416, 8.078], [5.609, 8.139, 7.165], [10.268, 7.085, 10.136], [2.268, 9.375, 5.984], [1.464, 2.689, 10.003], [5.518, 10.246, 5.575], [4.392, 4.94, 23.72], [3.14, 5.068, 19.253], [6.876, 10.189, 21.952], [8.351, 3.19, 23.339], [6.586, 8.474, 18.252], [4.732, 7.435, 17.453], [6.727, 6.182, 17.815], [1.626, 3.186, 21.953], [4.394, 8.438, 23.716], [6.873, 3.191, 21.956], [9.598, 3.198, 21.752], [4.394, 1.439, 23.717], [8.356, 4.998, 20.296], [5.761, 4.94, 22.246], [4.351, 10.192, 21.759], [10.439, 6.804, 15.605], [9.056, 5.106, 18.01], [1.626, 6.686, 21.955], [1.952, 1.434, 23.767], [9.646, 1.442, 23.705], [10.455, 10.324, 17.929], [0.512, 4.937, 22.238], [4.038, 9.549, 15.178], [7.206, 8.441, 23.768], [1.951, 4.934, 23.768], [0.489, 3.068, 17.98], [7.618, 10.269, 18.888], [5.276, 10.074, 17.821], [1.322, 1.339, 18.262], [0.516, 8.436, 22.236], [4.347, 6.692, 21.761], [5.544, 4.951, 20.142], [3.594, 2.584, 16.255], [5.549, 1.749, 20.056], [7.084, 4.578, 18.897], [6.061, 1.967, 16.348], [5.848, 6.326, 15.907], [0.516, 1.436, 22.235], [7.206, 1.439, 23.766], [2.776, 1.899, 19.423], [5.73, 8.031, 20.003], [9.519, 9.899, 19.554], [4.019, 3.337, 19.765], [1.952, 8.438, 23.767], [1.867, 8.156, 16.356], [6.875, 6.689, 21.957], [1.628, 10.187, 21.95], [9.728, 3.352, 19.54], [0.135, 8.364, 20.171], [7.254, 8.117, 16.303], [9.644, 4.942, 23.712], [9.795, 6.51, 19.644], [9.646, 8.438, 23.708], [8.352, 6.688, 23.34], [4.346, 3.195, 21.762], [9.599, 6.691, 21.751], [7.204, 4.939, 23.77], [3.097, 3.186, 23.346], [8.352, 10.188, 23.337], [5.763, 1.439, 22.245], [9.602, 10.19, 21.751], [3.098, 10.186, 23.343], [8.584, 7.901, 18.649], [6.373, 1.265, 18.37], [10.475, 1.379, 19.999], [4.082, 6.841, 19.58], [3.098, 6.686, 23.346], [5.764, 8.44, 22.245], [3.453, 9.119, 17.318], [0.457, 4.89, 20.114], [2.117, 5.625, 16.403], [8.727, 6.598, 16.677], [7.637, 5.751, 15.327], [5.254, 3.382, 18.05], [4.983, 3.067, 16.478], [1.65, 4.717, 18.039], [7.918, 2.681, 18.729], [2.959, 8.353, 19.087], [10.398, 9.506, 13.365], [6.176, 9.361, 13.833], [3.365, 0.917, 15.445], [9.894, 8.451, 12.378], [0.534, 6.767, 17.972], [4.827, 8.795, 14.099], [1.193, 6.775, 16.55], [0.622, 9.639, 16.308], [7.675, 9.292, 14.894], [3.923, 8.786, 12.745], [1.409, 9.148, 13.453], [5.272, 4.393, 15.778], [4.871, 7.296, 14.449], [2.334, 0.252, 16.903]]}, "structure_after_r2SCAN": {"cell_angstrom": [10.5, 10.5, 29.0], "elements": "O Si O O Si Si O O O O O Si O Si O Si O O Si O O O O Si Si O Si O Si O Si O O O Si Si O O Si O O O Si O Si O Si Si Si O O O Si Si O O O Si O O O O O O O Si O O O O O O O O O Hf Hf O O O O O O O O Hf O O O O O O O Hf O O O O O O Hf Hf O O O O Hf O Hf Hf O O O Hf Hf O O O O Hf O O O Hf O Hf O O O Hf Hf Hf O Hf O Hf O Hf Hf Hf Hf O O Hf O O P Li O O P O Li O O P P Li Li O O O O O", "tags": "10000011001001100010110110111100101010111001000100110000111000100000101021221112222212211222121221111221111112211112122111212222222222111122111111111111111111111111", "positions_angstrom": [[8.446, 9.364, 9.65], [5.124, 1.172, 6.252], [5.323, 3.706, 8.59], [8.865, 1.651, 5.955], [7.66, 2.62, 6.474], [10.136, 1.412, 6.925], [7.914, 1.413, 12.409], [3.834, 0.665, 10.361], [8.237, 4.099, 6.222], [4.528, 6.225, 8.596], [9.577, 9.231, 14.546], [8.641, 9.618, 8.082], [7.549, 8.554, 5.23], [3.82, 1.281, 11.897], [3.202, 2.747, 11.93], [0.167, 6.698, 8.616], [8.772, 8.165, 7.38], [3.753, 8.69, 9.057], [2.989, 10.052, 9.489], [9.89, 0.076, 7.804], [9.819, 4.122, 10.243], [5.292, 1.324, 12.535], [0.75, 8.021, 7.82], [9.406, 7.144, 11.47], [2.506, 9.319, 12.271], [2.434, 0.303, 8.116], [7.261, 8.696, 10.547], [7.84, 7.414, 11.34], [2.359, 3.653, 10.916], [3.34, 4.489, 9.997], [5.025, 7.752, 8.641], [9.002, 6.321, 5.412], [6.365, 1.848, 10.281], [10.246, 2.674, 7.954], [9.457, 1.627, 12.055], [6.013, 2.256, 8.787], [10.314, 0.417, 12.774], [3.163, 4.462, 7.193], [10.394, 2.748, 9.573], [1.396, 4.628, 11.766], [6.621, 9.923, 11.326], [3.552, 1.296, 5.872], [1.809, 5.321, 6.89], [2.948, 0.281, 12.816], [9.44, 5.14, 6.44], [1.423, 5.681, 8.444], [2.34, 0.419, 6.506], [10.294, 4.424, 11.799], [8.935, 7.883, 5.772], [7.305, 10.165, 7.358], [2.005, 9.47, 10.716], [9.945, 3.062, 12.619], [4.047, 4.688, 8.585], [1.264, 8.144, 6.271], [5.156, 1.198, 7.89], [0.493, 4.634, 6.17], [6.169, 7.963, 9.68], [6.574, 0.992, 11.638], [9.69, 1.548, 10.44], [9.471, 5.82, 7.918], [0.996, 1.225, 6.1], [10.416, 8.448, 5.367], [9.627, 5.796, 12.306], [2.024, 6.709, 6.024], [6.22, 2.295, 5.762], [6.49, 9.203, 6.309], [7.465, 2.416, 8.078], [5.609, 8.139, 7.165], [10.268, 7.072, 10.111], [2.268, 9.375, 5.984], [1.473, 2.683, 9.947], [5.518, 10.246, 5.575], [4.087, 3.993, 23.389], [2.852, 4.13, 18.885], [6.571, 9.242, 21.621], [8.046, 2.242, 23.008], [6.288, 7.597, 17.946], [4.473, 6.576, 17.057], [6.454, 5.32, 17.439], [1.321, 2.239, 21.622], [4.089, 7.491, 23.386], [6.568, 2.243, 21.626], [9.294, 2.25, 21.421], [4.089, 0.492, 23.386], [8.045, 4.057, 19.946], [5.456, 3.993, 21.916], [4.047, 9.244, 21.429], [10.14, 6.06, 15.198], [8.74, 4.223, 17.663], [1.322, 5.738, 21.625], [1.647, 0.487, 23.436], [9.341, 0.494, 23.374], [10.17, 9.351, 17.635], [0.208, 3.989, 21.908], [3.815, 8.709, 14.938], [6.901, 7.493, 23.437], [1.646, 3.986, 23.438], [0.165, 2.129, 17.653], [7.336, 9.38, 18.553], [4.971, 9.203, 17.537], [0.99, 0.412, 17.97], [0.211, 7.488, 21.905], [4.043, 5.744, 21.43], [5.257, 4.026, 19.786], [3.453, 1.699, 15.724], [5.264, 0.838, 19.709], [6.798, 3.691, 18.513], [5.916, 1.099, 15.991], [5.62, 5.503, 15.532], [0.212, 0.488, 21.905], [6.902, 0.491, 23.436], [2.487, 0.986, 19.07], [5.439, 7.092, 19.674], [9.216, 8.932, 19.244], [3.745, 2.4, 19.424], [1.647, 7.49, 23.436], [1.637, 7.25, 16.02], [6.57, 5.742, 21.626], [1.324, 9.239, 21.62], [9.412, 2.412, 19.235], [-0.142, 7.406, 19.843], [7.015, 7.308, 16.0], [9.34, 3.994, 23.382], [9.487, 5.578, 19.331], [9.342, 7.49, 23.377], [8.047, 5.74, 23.009], [4.042, 2.247, 21.431], [9.294, 5.743, 21.42], [6.9, 3.992, 23.439], [2.792, 2.238, 23.015], [8.048, 9.24, 23.006], [5.459, 0.491, 21.914], [9.297, 9.242, 21.42], [2.794, 9.238, 23.012], [8.266, 7.008, 18.39], [6.106, 0.37, 18.036], [10.174, 0.446, 19.684], [3.802, 5.879, 19.285], [2.793, 5.738, 23.015], [5.46, 7.492, 21.914], [3.183, 8.23, 17.047], [0.152, 3.967, 19.761], [1.701, 4.703, 16.025], [8.479, 5.781, 16.382], [7.419, 4.973, 14.966], [4.959, 2.446, 17.674], [4.811, 2.175, 16.08], [1.32, 3.793, 17.696], [7.629, 1.793, 18.387], [2.684, 7.386, 18.772], [10.312, 9.443, 13.284], [5.948, 8.689, 13.568], [3.055, 0.027, 15.13], [9.825, 8.587, 12.107], [0.122, 5.927, 17.55], [4.623, 8.061, 13.818], [0.866, 5.921, 16.169], [0.422, 8.764, 16.043], [7.398, 8.633, 14.726], [3.688, 8.243, 12.478], [1.304, 9.012, 13.358], [5.126, 3.538, 15.455], [4.704, 6.539, 14.018], [2.048, -0.633, 16.607]]}, "run_times": ["melt and quench of 2 cells with the learned potential PET-MAD, 64 runs (164 atoms): 2,331 to 5,961 s each on 4 vCPUs (AMD EPYC, Intel Xeon).", "r²SCAN relaxation, 128 runs (164 atoms): 110 to 1,378 s each on 16 vCPUs (AMD EPYC, Intel Xeon).", "HSE06 single point, 4 runs (164 atoms): 411 to 694 s each on 16 vCPUs (AMD EPYC, Intel Xeon)."]}